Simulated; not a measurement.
{"formula": "Ge2ClF4", "space_group": "P1", "property": "spin–orbit splittings at the band edges", "method": {"name": "r²SCAN with spin–orbit coupling", "program": "dft", "known_error": "In our tests on 11 semiconductors with no atom heavier than tellurium, r²SCAN's split-off energies were typically 5% under the measured ones (in Carrier and Wei, arXiv:cond-mat/0403409), while its gaps are usually too narrow, and its spin splittings have had only one test against measurement (Sakano et al., arXiv:1205.3005)."}, "notes": ["The bands, and so the gap, were made self-consistent with spin–orbit coupling, with no atom moved.", "Coordinates of k are in the reciprocal axes of the conventional cell.", "The remaining notes are on the crystal's structure and ground state.", "The gap of a halide in r²SCAN is typically 25 to 35% too narrow, by our tests."], "values": {"r²SCAN_gap_without_the_coupling_eV": 4.3, "r²SCAN_gap_with_the_coupling_eV": 4.29, "valence_top_at": "near k = (−0.21, 0.04, 0.04)", "conduction_bottom_at": "near k = (−0.06, 0.46, 0.5)", "valence_spin_splitting_meV": 3, "conduction_spin_splitting_meV": 7, "conduction_spin_splitting_coefficient_α_eV_Å": 0.11}, "structure": {"cell": {"a": 6.626, "b": 6.546, "c": 7.071, "alpha": 73.55, "beta": 88.97, "gamma": 64.3}, "sites": [["Ge", "1a", 0, 0, 0], ["Ge", "1a", 0.1576, 0.9676, 0.5189], ["Ge", "1a", 0.4054, 0.2816, 0.6837], ["Ge", "1a", 0.7202, 0.6762, 0.4247], ["Cl", "1a", 0.6777, 0.3571, 0.9049], ["Cl", "1a", 0.7761, 0.7795, 0.0698], ["F", "1a", 0.0977, 0.274, 0.4738], ["F", "1a", 0.2128, 0.3, 0.8628], ["F", "1a", 0.2225, 0.6502, 0.5656], ["F", "1a", 0.3682, 0.8802, 0.7151], ["F", "1a", 0.3735, 0.9319, 0.3472], ["F", "1a", 0.6234, 0.4769, 0.3888], ["F", "1a", 0.95, 0.9895, 0.6929], ["F", "1a", 0.9539, 0.0382, 0.3205]], "relaxed_in": "r²SCAN", "starting_structure": "a calculated one from the Alexandria database"}, "ground_state": {"method": "r²SCAN", "program": "dft", "energy_above_hull_meV_per_atom": 45, "magnetic_order": "none"}, "notes_on_the_results": {"notes": ["Without the coupling, neither edge is a threefold level that lies clear of the other bands, so no split-off energy is given.", "Spins at the valence edge: the band's two branches lie 3.1 meV apart. The edge is a valley away from the k-points at which time reversal makes them meet, so it has no linear coefficient.", "Spins at the conduction edge: the band's two branches lie 7.3 meV apart. The edge lies 0.062 Å⁻¹ from the zone-boundary point k = (0, 0.5, 0.5), where time reversal makes them meet, and 1.3 meV lower than the band there. Near that point they part by 2αk, with a linear coefficient α of 0.11 eV Å roughly along [3 −2 −2], under 0.05 along [1 3 −1], and next to nothing at right angles to both. The edge's offset is partly in a direction with less splitting, and parts the levels only as 0.035 Å⁻¹ would at the largest α. The spins mix Rashba's pattern with a radial one. Their component along any one axis makes up at most 78% of their squared length, with each direction of k weighted by its splitting squared. Rashba's pattern makes up 77% of the spins' squared length, with the same weights."]}, "run_times": {"this_property": ["r²SCAN+SOC single point with band energies (14 atoms, 48 k-points, with a search for the band edges over many further k-points): 82 s on 16 vCPUs (Intel Xeon)."]}}